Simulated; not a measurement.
{"formula": "FeSbTe", "space_group": "P2_1/c", "property": "a calculation that gave no result", "of": {"calculation": "the phonons' Boltzmann equation", "settings": {"functional": "r2SCAN", "temperature": 300, "grain": 100}}, "method": {"name": "the phonons' Boltzmann equation, for the crystal as relaxed in r²SCAN", "program": "dft"}, "notes": ["The remaining notes are on the crystal's structure and ground state.", "A non-collinear magnetic order, of which none was calculated, may be lower.", "r²SCAN can give a metal moments that are too large, or that the real one lacks, and can choose the wrong order."], "structure": {"cell": {"a": 6.573, "b": 6.41, "c": 6.565, "beta": 112.06}, "sites": [["Fe", "4e", 0.2474, 0.0008, 0.2469], ["Sb", "4e", 0.3581, 0.1459, 0.6417], ["Te", "4e", 0.1496, 0.6373, 0.3484]], "relaxed_in": "r²SCAN", "starting_structure": "a calculated one from the Materials Project"}, "ground_state": {"method": "r²SCAN", "program": "dft", "energy_above_hull_meV_per_atom": 82, "magnetic_order": "antiferromagnetic"}, "notes_on_the_results": {"notes": ["The conductivity isn't settled, since in 1 of the first 2 pairs of displaced supercells the electrons settled with other magnetic moments than the crystal's at rest. The supercells have other k-points and another smearing than the ground state, which can change a metal's moments too."]}, "run_times": {"this_calculation": ["Drawing of randomly displaced supercells: 2 s on 4 vCPUs (AMD EPYC).", "r²SCAN single point, 4 runs (spin-polarised): from 73 s (36 atoms, 3×3×3 k-mesh) to 2.6 min (60 atoms, 16 k-points) on 16 vCPUs (AMD EPYC), summing to 7.6 min.", "Together these used 2.0 vCPU-hours."]}}